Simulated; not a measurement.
{"formula": "VO(OH)2", "space_group": "C2/c", "property": "band gap and magnetic moments under pressure", "method": {"name": "r²SCAN+U+rVV10 (U = 1 eV on V), from cells of slightly less and more volume with the shape and atoms relaxed, at 0 K", "program": "dft", "known_error": "In our tests of r²SCAN on nine mostly stiff crystals without moments, the gap's dE/d ln V was on average 1.0 eV from the measured one and its dE/dP 7 meV per GPa, though a soft crystal's error per GPa can be many times that, and those tests say nothing of a magnet's slopes."}, "notes": ["Its molecules, chains or layers are only weakly bound to one another, so the modulus, and any slope per GPa, is rough.", "The remaining notes are on the crystal's structure and ground state.", "r²SCAN+U+rVV10 can choose the wrong magnetic order, or give one to a crystal that really has none.", "A U can give moments to a compound with one d electron that really has none, as it does the metal SrVO₃, and VO₂, whose ions really pair."], "caution": "The crystal's structure or ground state is in some doubt; see the notes after the results.", "values": {"gap_slope_with_pressure_meV_per_GPa": -34.9, "gap_slope_with_log_volume_eV": 2.69, "least_direct_gap_slope_with_log_volume_eV": 2.62, "log_moment_slope_with_log_volume": 0.22, "hydrostatic_bulk_modulus_GPa": 77.1}, "structure": {"cell": {"a": 10.465, "b": 3.845, "c": 6.004, "beta": 124.03}, "sites": [["V", "4e", 0, 0.0841, 0.25], ["O", "4e", 0, 0.5071, 0.25], ["O", "8f", 0.1484, 0.002, 0.1455], ["H", "8f", 0.2251, 0.1898, 0.7387]], "relaxed_in": "r²SCAN+U+rVV10 (U = 1 eV on V)", "starting_structure": "a calculated one from the Materials Project"}, "ground_state": {"method": "r²SCAN+U+rVV10", "program": "dft", "energy_above_hull_meV_per_atom": 0, "band_gap_eV": 1.48, "magnetic_order": "ferromagnetic", "kind_of_order_is_decided_in_this_method": false}, "notes_on_the_results": {"notes": ["With 2% less and more volume (steps of 0.02 in ln V), and the shape and atoms relaxed, in the same magnetic order, the pressure changes by +1.66 and −1.42 GPa, which is a bulk modulus of 77.1 GPa. Each 1% of volume changes a by 0.43%, b by 0.26% and c by 0.21%, and the angles too.", "The r²SCAN+U+rVV10 gap changes by −55 meV when squeezed and by +53 meV when stretched, so dE/d ln V is 2.69 eV and dE/dP is −34.9 meV per GPa.", "The least direct gap changes by −53 meV when squeezed and by +52 meV when stretched, so its dE/d ln V is 2.62 eV and its dE/dP is −34.0 meV per GPa.", "The integral of the spin density's size, which is 0.22 μB per atom, changes by −0.45% when squeezed and by +0.43% when stretched, so d ln m/d ln V is 0.22. The net moment doesn't change.", "The remaining notes are on the crystal's structure and ground state.", "The magnetic order is undecided, since the lowest states are too close to rank with confidence.", "The gap depends on the order: in r²SCAN+U+rVV10 and on the same k-points, another state, with opposed spins and no net moment, has a gap that is 0.28 eV wider."]}, "run_times": {"this_property": ["r²SCAN+U+rVV10 relaxation in a fixed cell, 9 runs (12 atoms, 360 k-points, spin-polarised): from 12 s (1 step) to 27 s (5 steps) on 16 vCPUs (AMD EPYC), summing to 2.7 min.", "r²SCAN+U+rVV10 single point with band energies, 3 runs (12 atoms, 360 k-points, bands at 78 k-points, spin-polarised): 12 to 15 s each on 16 vCPUs (AMD EPYC), summing to 42 s.", "Together these used 55 vCPU-minutes."]}}